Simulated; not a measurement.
{"formula": "RbLaPo2", "space_group": "R-3m", "property": "orbital make-up of the electronic states", "method": {"name": "r²SCAN+rVV10, with Löwdin's projections of the states", "program": "our DFT code", "known_error": "In our tests on 61 crystals, our DFT code and VASP agreed within 0.05 eV on a centre and 1 point on a share nine times in ten, but another choice of orbitals often changes a share by 10 to 60% of itself, and typically moves a centre by 0.1 eV, or by 0.3 for an early metal's d and 0.7 for a metal's p."}, "notes": ["Our DFT code projects the states on free atoms' orbitals, made orthogonal by Löwdin's method, and our own script averages over energy, so counts and shares are approximate.", "A shell's centre is the mean energy of the middle 80% of its filled states, over all its element's atoms, and its marks are the means around their 10% and 90% points. Its count includes its share of the bonds, so a formally empty shell has one too.", "Energies are from the valence-band top, and states are counted down to −12 eV, or −17 for Rb 4p, La 5d and Po 6p. A shell may have gaps between its marks, so its centre is a mean and needn't be a level. Weight in a distant band can pull a mark far out, and the centre too.", "The shares of the highest filled and the lowest empty state are means over any states that are degenerate with them. Those within 0.3 eV can differ, since a flatter band nearby can outweigh that state.", "The rest of the states lies in shells that aren't named, such as most elements' outer s, or in no orbital, as between the atoms. Most metals' empty p shells aren't projected on, so their neighbours' counts and shares take in part of that weight.", "The d shell of La is wide enough to take in part of the neighbours' states, so its weight in the filled states can be too high.", "The f shell of La is empty in the free atom, so its count is mixed in from other states, and its weight in the filled states depends much on the projection.", "r²SCAN puts the empty f levels of La too low, so their share of the lowest empty states can be too high.", "These states are calculated without spin–orbit coupling, which would split Po 6p and Rb 4p.", "The remaining notes are on the crystal's structure and ground state.", "Nearly all the compounds of Po from which the hull is built are copies of like elements' compounds, so a missing competing phase is likelier than usual.", "Without spin–orbit coupling, the gap in r²SCAN+rVV10 of a compound of Pb, Bi or Po can be far wider than the real one, as it is in PbTe and Bi₂Te₃.", "With spin–orbit coupling a gap in r²SCAN+rVV10 is usually too narrow, so it needn't be nearer the real one than the gap without."], "structure": {"cell": {"a": 4.798, "c": 25.787}, "sites": [["Rb", "3a", 0, 0, 0], ["La", "3b", 0, 0, 0.5], ["Po", "6c", 0, 0, 0.2375]], "relaxed_in": "r²SCAN+rVV10", "starting_structure": "a guess, made by putting other elements into another crystal's structure, with its cell estimated from like compounds, by learned potentials and a fit to DFT's volumes"}, "values": {"filled_shells": {"Rb 4p": {"electrons_per_atom": 6.0, "centre_eV": -10.97, "lower_mark_eV": -11.3, "upper_mark_eV": -10.8}, "La 5d": {"electrons_per_atom": 1.8, "centre_eV": -1.7, "lower_mark_eV": -7.8, "upper_mark_eV": -0.9}, "La 4f": {"electrons_per_atom": 0.2, "centre_eV": -0.71, "lower_mark_eV": -2.1, "upper_mark_eV": -0.3}, "Po 6p": {"electrons_per_atom": 4.8, "centre_eV": -1.26, "lower_mark_eV": -2.2, "upper_mark_eV": -0.5}}, "shares_within_0.3_eV_of_the_valence_band_top_percent": {"Po 6p": 88, "La 4f": 7, "La 5d": 3, "the rest": 2}, "shares_within_0.3_eV_of_the_conduction_band_bottom_percent": {"La 5d": 74, "Po 6p": 6, "La 4f": 6, "the rest": 14}, "shares_of_the_highest_filled_state_percent": {"Po 6p": 89, "La 4f": 10, "the rest": 1}, "shares_of_the_lowest_empty_state_percent": {"La 5d": 79, "Po 6p": 5, "the rest": 16}}, "ground_state": {"method": "r²SCAN+rVV10", "program": "our DFT code", "energy_above_hull_meV_per_atom": 0, "magnetic_order": "none"}, "notes_on_the_results": {"notes": ["The highest energy at which Rb 4p holds most of the states is −10.67 eV, and the next band begins 8.00 eV above that."]}, "run_times": {"this_property": ["Our DFT code, r²SCAN+rVV10 single point with density of states (4 atoms, 6×6×6 k-mesh, 14×14×14 k-mesh for the density of states): 11 s on 16 vCPUs (Intel Xeon)."]}}